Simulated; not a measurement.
{"formula": "Sr2SnO4", "space_group": "I4/mmm", "property": "point defect", "of": {"defect": "N on O's site", "site": ["O", "4c", 0, 0.5, 0]}, "method": {"name": "r²SCAN supercell at one k-point, searched from several starting structures in PBEsol, relaxed in VASP, given its energies by single points in our DFT code, corrected for its size, and set against HSE06's band edges", "program": "VASP 6.6.1 for the supercells' structures, with our DFT code for their energies, our DFT code for the band edges and the permittivity, and pydefect 0.10.1 for the correction", "known_error": "Twenty-four acceptors' levels were 0.26 eV from measured ones on average, and mostly too deep; formation energies were 0.5 eV off for Schottky and Frenkel pairs, nearly all in halides, and a like calculation of neutral oxygen vacancies was 0.8 eV off. All those tests but the oxygen vacancies' had VASP's energies for the supercells, and not our DFT code's. The cells weren't relaxed again in our DFT code, which would usually change the energies only slightly. A capture's relaxation and emission peak are more sensitive to that."}, "notes": ["The remaining notes are on the crystal's structure and ground state.", "The gap in r²SCAN is typically 20 to 30% too narrow, by our tests."], "caution": "Some of these results are doubtful; see the notes after them.", "values": {"host_band_gap_eV": 4.51, "stable_charges": null, "transition_levels": [{"charges": "+3/+2", "above_valence_band_eV": null, "below_conduction_band_eV": null}, {"charges": "+2/0", "above_valence_band_eV": null, "below_conduction_band_eV": null}, {"charges": "0/-1", "above_valence_band_eV": null, "below_conduction_band_eV": null}], "formation_energy_with_fermi_level_at_valence_band_top_eV": {"+3": null, "+2": -0.1, "+1": null, "0": 2.97, "-1": 5.06}, "formation_energy_with_fermi_level_in_mid_gap_eV": 2.8, "growth_for_these_energies": {"favours_the_defect": "most", "chemical_potentials_from_elements_at_0_K_eV": {"N": -1.03, "O": -3.27}, "in_equilibrium_with": ["N₂ gas at 1000 K and 1 bar", "elemental Sn", "solid SrO from the Materials Project"]}, "unpaired_electrons": {"+3": null, "+2": 1, "0": 1, "-1": 0}, "capture_of_a_carrier": {"charge_before": 0, "captures": "electron", "zero_phonon_line_eV": 2.42, "relaxation_energy_eV": null, "mean_phonon_energy_meV": null, "huang_rhys_factor": null, "classical_barrier_to_nonradiative_capture_eV": null, "emission_peak_if_radiative_eV": null, "emission_width_at_300_K_eV": null}}, "structure": {"cell": {"a": 4.057, "c": 12.622}, "sites": [["Sr", "4e", 0, 0, 0.3537], ["Sn", "2a", 0, 0, 0], ["O", "4c", 0, 0.5, 0], ["O", "4e", 0, 0, 0.1633]], "relaxed_in": "r²SCAN", "starting_structure": "a calculated one from the Materials Project"}, "ground_state": {"method": "r²SCAN", "program": "our DFT code", "energy_above_hull_meV_per_atom": 6, "magnetic_order": "none"}, "notes_on_the_results": {"notes": ["Charges from +3 to −1 were calculated, in a supercell of 63 atoms whose images lie 10.7 Å apart. There, at one mean-value k-point, away from Γ, VASP relaxed 16 defect structures with PBEsol, and then, with r²SCAN, the best at each charge that the defect held. A relaxation stops, often at its first step in the second functional, once it is predicted to gain under 4 meV more in the first or 8 meV in the second, and that gain is counted. One that runs out of steps may have up to 50 meV left. The size correction (after Kumagai and Oba) uses a static permittivity of 12 to 28 by axis. Of two sites it is on the one that is lowest at a charge of −1, by 0.22 eV in PBEsol. Its other charges were started only there, and on another site its levels may differ.", "Aligned by the mean electrostatic potential, HSE06's valence-band top lies 0.77 eV below r²SCAN's, and its conduction-band bottom 0.14 eV above r²SCAN's, whose gap is 3.60 eV with the supercell's settings. These values leave out spin–orbit coupling, which hardly changes the ground state's gap. Unless it is said below, a deep level stays put while those edges move, so its depth changes by that edge's shift.", "The formation energies and levels are from single points in our DFT code with r²SCAN, at the same k-point, on the structures that VASP relaxed: the perfect cell's and the defect's at charges of +3, +2, +1, 0 and −1. The elements' energies are our DFT code's too, as the chemical potentials are. The structures, the spins, the orbitals that decide which states count and the relaxation that follows a capture are VASP's. So are r²SCAN's own gap and band edges above, and the energy by which the perfect crystal traps a carrier, which therefore compares only roughly with the energies here.", "A charge between +2 and 0 may be stable too.", "At a charge of −1, it has 2 Sn at 2.00 Å and 4 Sr at 2.74 Å, where O had 2 Sn at 2.03 Å and 4 Sr at 2.74 Å. At a charge of 0, with one unpaired electron and 69% of the atoms' spin on one N, it has 2 Sn at 2.06 Å and 4 Sr at 2.77 Å, where O had 2 Sn at 2.03 Å and 4 Sr at 2.74 Å. At a charge of +2, with one unpaired electron and 84% of the atoms' spin on one N and one O, it has 1 O at 1.36 Å, 1 Sn at 2.10 Å and 2 Sr at 2.71 Å, where O had 2 Sn at 2.03 Å and 4 Sr at 2.74 Å (of which 2 Sr are now 3.36 Å away and 1 Sn is now 2.32 Å away), and lies 0.8 Å off the site, and one O atom has moved 1.5 Å off its site. At a charge of +3, with two unpaired electrons and 81% of the atoms' spin on one N and one O, it has 1 O at 1.27 Å and 2 Sr at 2.66 Å, where O had 2 Sn at 2.03 Å and 4 Sr at 2.74 Å (of which 2 Sr are now 3.53 Å away and 2 Sn are now 2.26 to 2.57 Å away), and lies 1.0 Å off the site, and one O atom has moved 1.4 Å off its site.", "At a charge of 0 the defect can capture an electron from the conduction-band bottom, which frees 2.42 eV. The energy that the atoms then give to phonons is too sensitive to the small forces that were left on the initial structure, so it isn't given, and nor is what follows from it. Any error in HSE06's gap passes into these energies.", "At a charge of +3 at least one starting structure didn't settle, or rearranged the whole cell, and is left out.", "N₂ and O₂ are taken as no richer than at 1000 K and 1 bar, and all else is at 0 K. With the Fermi level near enough to the valence-band top its energy is below zero, so it would form until it had pushed the Fermi level back.", "By this method, the last hole at a charge of +3 is bound hardly more deeply, if at all, than one that traps itself in the perfect crystal, which gains 0.68 eV with its self-interaction avoided. So it may belong or pass to the host, and that charge may not be stable. Each charge's spin was chosen in PBEsol, at a k-point that splits degenerate levels, so a higher one may be the true one. Only the nearest neighbours are listed, so longer bonds may be left out. HSE06 often makes so wide a gap too narrow, by a few tenths of an eV or, in the widest, by over 2 eV, so levels may lie further from one edge or both than is given, and one just inside the true gap may be missed. The edges' error also passes into the formation energies of charged states, and of those with a shallow or localised carrier.", "With two or more holes, this defect may have a lower structure than the search found, since the atoms around it can then bond or move in more ways than were tried. So the values that this is likeliest to change aren't given, and the others are for the structures that were found.", "The remaining notes are on the crystal's structure and ground state.", "The crystal lies 6 meV per atom above another structure of this formula, one from the Materials Project in space group P4_2/ncm."]}, "run_times": {"this_property": ["Our DFT code, r²SCAN single point, 7 runs: from 3 s (7 atoms, 100 k-points) to 1.8 min (63 atoms, 1 k-point, spin-polarised) on 4 vCPUs, summing to 7.3 min.", "Our DFT code, HSE06 single point with band energies (7 atoms, 75 k-points, bands at 2 k-points): 16 s on 16 vCPUs (AMD EPYC).", "Our DFT code, r²SCAN single point with band energies (7 atoms, 243 k-points, bands at 4 k-points): 4 s on 4 vCPUs (AMD EPYC).", "Our DFT code, r²SCAN DFPT Γ-point phonons, permittivity and Born charges with their ground state (7 atoms, 100 k-points, further k-points of its own for the field's response): 16 s on 4 vCPUs (AMD EPYC).", "pydefect, finite-size charge corrections, 19 runs: 2 to 3 s each on 4 vCPUs (AMD EPYC), summing to 44 s.", "Its runs, timed or not, include those on the perfect crystal, and any on an element, but not those behind its hull of competing phases."]}}